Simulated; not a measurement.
{"formula": "MgNi4Bi", "space_group": "F-43m", "property": "orbital make-up of the electronic states", "method": {"name": "r²SCAN, with Löwdin's projections of the states", "program": "our DFT code", "known_error": "In our tests on 61 crystals, our DFT code and VASP agreed within 0.05 eV on a centre and 1 point on a share nine times in ten, but another choice of orbitals often changes a share by 10 to 60% of itself, and typically moves a centre by 0.1 eV, or by 0.3 for an early metal's d and 0.7 for a metal's p."}, "notes": ["Our DFT code projects the states on free atoms' orbitals, made orthogonal by Löwdin's method, and our own script averages over energy, so counts and shares are approximate.", "A shell's centre is the mean energy of the middle 80% of its filled states, over all its element's atoms, and its marks are the means around their 10% and 90% points. Its count includes its share of the bonds, so a formally empty shell has one too.", "Energies are from the Fermi level, and states are counted down to −12 eV, or −17 for Bi 6s and Bi 6p. A shell may have gaps between its marks, so its centre is a mean and needn't be a level. Weight in a distant band can pull a mark far out, and the centre too.", "Densities of states are of both spins, and are converged to about 5%, except beside narrow peaks and in dips. Those at the Fermi level are averaged over about 0.1 eV, so beside a steep edge they take in its tail.", "The rest of the states lies in shells that aren't named, such as most elements' outer s, or in no orbital, as between the atoms. Most metals' empty p shells aren't projected on, so their neighbours' counts and shares take in part of that weight.", "These states are calculated without spin–orbit coupling, which would split Bi 6p."], "structure": {"cell": {"a": 6.918}, "sites": [["Mg", "4a", 0, 0, 0], ["Ni", "16e", 0.6257, 0.6257, 0.6257], ["Bi", "4c", 0.25, 0.25, 0.25]], "relaxed_in": "r²SCAN", "starting_structure": "a calculated one from the Alexandria database"}, "values": {"filled_shells": {"Ni 3d": {"electrons_per_atom": 8.9, "centre_eV": -1.73, "lower_mark_eV": -3.4, "upper_mark_eV": -0.5}, "Bi 6s": {"electrons_per_atom": 1.8, "centre_eV": -11.68, "lower_mark_eV": -12.7, "upper_mark_eV": -3.7}, "Bi 6p": {"electrons_per_atom": 3.6, "centre_eV": -4.73, "lower_mark_eV": -6.9, "upper_mark_eV": -1.6}}, "states_at_the_fermi_level_per_eV_per_atom": 0.86, "mean_states_per_eV_per_atom_in_ranges_from_the_fermi_level": {"−1.5 to 0 eV": 1.94, "−0.3 to 0 eV": 1.1, "0 to 0.3 eV": 0.59, "0 to 1.5 eV": 0.46}, "shares_at_the_fermi_level_percent": {"Ni 3d": 70, "Bi 6p": 11, "Bi 6s": 1, "the rest": 19}, "states_at_the_fermi_level_per_eV_per_atom_of_its_element": {"Ni 3d": 0.91, "Bi 6s": 0.029, "Bi 6p": 0.55}}, "ground_state": {"method": "r²SCAN", "program": "our DFT code", "energy_above_hull_meV_per_atom": 144, "magnetic_order": "none"}, "notes_on_the_results": {"notes": ["Within 1.5 eV of the Fermi level the density of states, per eV and atom and averaged over about 0.1 eV, is highest (3.59) at −0.90 eV. It stays above half of that from −1.13 to −0.58 eV. Within 1.5 eV of the Fermi level it is lowest (0.20) at +0.85 eV."]}, "run_times": {"this_property": ["Our DFT code, r²SCAN single point with density of states (6 atoms, 9×9×9 k-mesh, 17×17×17 k-mesh for the density of states): 21 s on 4 vCPUs (AMD EPYC)."]}}